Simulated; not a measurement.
{"formula": "Mg2C3", "space_group": "Pnnm", "property": "electric field gradients and quadrupole couplings", "method": {"name": "r²SCAN", "program": "dft", "known_error": "In our tests on 74 crystals, 83 quadrupole couplings of various elements lay typically 10% from the measured ones, and within 25% four times in five, though small ones can be far off."}, "notes": ["The gradients are for atoms at rest. Vzz is the tensor's principal value of largest size. A coupling is the size of eQVzz/h, for the isotope's tabulated quadrupole moment Q (Stone, IAEA, INDC(NDS)-0833, 2021). A site's number counts its element's sites in the structure's order.", "The remaining notes are on the crystal's structure and ground state.", "The gap in r²SCAN is typically 20 to 30% too narrow, by our tests."], "caution": "Some of these results are doubtful; see the notes after them.", "values": {"sites": {"Mg": {"Vzz_1e21_V_per_m2": 1.24, "asymmetry": 0.06, "Vzz_axis": "at 60° to its shortest bond (to C)", "isotope": "25Mg", "quadrupole_coupling_size_MHz": 5.97, "highest_NQR_line_MHz": 1.79}, "C1": {"Vzz_1e21_V_per_m2": -4.75, "asymmetry": 0.08}, "C2": {"Vzz_1e21_V_per_m2": 0.68, "asymmetry": 0.91}}}, "structure": {"cell": {"a": 5.263, "b": 6.401, "c": 3.718}, "sites": [["Mg", "4g", 0.3917, 0.209, 0], ["C", "2a", 0, 0, 0], ["C", "4g", 0.207, 0.8827, 0]], "relaxed_in": "r²SCAN", "starting_structure": "a calculated one from the Materials Project"}, "ground_state": {"method": "r²SCAN", "program": "dft", "energy_above_hull_meV_per_atom": 59, "magnetic_order": "none"}, "notes_on_the_results": {"notes": ["Where the asymmetry is near 1, Vzz's sign and axis say little."]}, "run_times": {"this_property": ["r²SCAN single point with electric field gradients (10 atoms, 280 k-points): 5 s on 4 vCPUs (AMD EPYC)."]}}